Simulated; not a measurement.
{"formula": "Ag2CdO4", "space_group": "I4_1/a", "property": "point defect", "of": {"defect": "F on O's site"}, "method": {"name": "HSE06 supercell at one k-point, with the atoms held where r²SCAN left them after a search in PBEsol, and corrected for its size", "program": "VASP 6.6.1, with our DFT code for the band gap and the permittivities, and pydefect 0.10.1 for the correction", "known_error": "Twenty donors' levels were 0.13 eV from measured ones on average, but the eight deeper than 0.1 eV were 0.3 off and the worst 1.2."}, "notes": ["Charges from +1 to −1 were calculated, in a supercell of 70 atoms whose images lie 10.0 Å apart. There, at one mean-value k-point, away from Γ, VASP relaxed eleven defect structures with PBEsol, and then, with r²SCAN, the best at each charge that the defect held. A relaxation stops, often at its first step in the second functional, once it is predicted to gain under 4 meV more in the first or 8 meV in the second, and that gain is counted. One that runs out of steps may have up to 50 meV left. The size correction (after Kumagai and Oba) uses a static permittivity of 11.9 to 16.8 by axis.", "Each charge's spin was chosen at a k-point that splits degenerate levels, and in PBEsol unless another came close there, so a higher one may be the true one. Only the nearest neighbours are listed, so longer bonds may be left out.", "The remaining notes are on the crystal's structure and ground state.", "The gap of an oxide of Zn, Cd, In or tetravalent Sn in r²SCAN is often half the real one."], "caution": "Some of these results are doubtful; see the notes after them.", "values": {"host_band_gap_eV": 2.15, "stable_charges": [1, 0, -1], "further_charges_may_be_stable": true, "transition_levels": [{"charges": "+1/0", "above_valence_band_eV": 1.54, "below_conduction_band_eV": 0.61}, {"charges": "0/-1", "above_valence_band_eV": 1.93, "below_conduction_band_eV": 0.22}]}, "structure": {"origin_choice": 2, "cell": {"a": 5.874, "c": 10.033}, "sites": [["Ag", "8c", 0, 0, 0], ["Cd", "4b", 0, 0.25, 0.625], ["O", "16f", 0.1541, 0.0503, 0.8245]], "relaxed_in": "r²SCAN", "starting_structure": "a guess, made by putting other elements into another crystal's structure, and relaxing or resizing it with learned potentials"}, "ground_state": {"method": "r²SCAN", "program": "our DFT code", "energy_above_hull_meV_per_atom": 0, "magnetic_order": "none"}, "notes_on_the_results": {"notes": ["VASP then ran HSE06 on four of the defect's structures and on the perfect cell, with the atoms held. Those are the states that were stable in r²SCAN or might become so, and the hybrid hasn't tested any other charge. The valence-band top is the perfect cell's highest level, moved by r²SCAN's step from its k-point to the true top, and the gap of 2.2 eV is HSE06's by our DFT code.", "As the Fermi level rises through the gap, the defect's charge goes from +1 to 0, then −1. (+1/0) lies 1.54 eV above the valence-band top and 0.61 eV below the conduction-band bottom. (0/−1) lies 1.93 eV above the valence-band top and 0.22 eV below the conduction-band bottom.", "Counting from the valence-band top, the study from r²SCAN's energies, in the same gap, has (+1/0) at 1.58 eV. That study's energy at a charge of 0 isn't plain r²SCAN's, whose self-interaction tends to spread a carrier. The trapped electron's energy is taken from its orbital, as calculated in the same structure without that carrier. Not all of that study's levels are settled.", "At a charge of +1, it has 2 Ag at 2.07 Å and 1 Cd at 2.52 Å, where O had 2 Ag at 2.00 Å and 1 Cd at 2.40 Å. At a charge of 0, with one unpaired electron and 65% of the atoms' spin on one Ag and one O, it has 2 Ag at 2.06 to 2.20 Å and 1 Cd at 2.46 Å, where O had 2 Ag at 2.00 Å and 1 Cd at 2.40 Å. At a charge of −1, with two unpaired electrons and 65% of the atoms' spin on two Ag and two O, it has 2 Ag at 2.18 Å and 2 Cd at 2.40 to 2.44 Å, where O had 2 Ag at 2.00 Å and 2 Cd at 2.40 to 2.49 Å.", "With self-interaction taken out, the study in r²SCAN traps an electron 0.58 eV from the conduction-band bottom, at a charge of 0. Methods can differ by half an eV or more on such a carrier, even on one structure.", "No starting structure put a second electron into the first one's distortion, so a state with two may lie lower than any here, which would deepen its level or add one."]}, "run_times": {"this_property": ["Our DFT code, r²SCAN single point (14 atoms, 4×4×4 k-mesh): 5 s on 4 vCPUs (AMD EPYC).", "Our DFT code, HSE06 single point with band energies (14 atoms, 5×5×5 k-mesh, bands at 2 k-points): 81 s on 16 vCPUs (AMD EPYC).", "Our DFT code, r²SCAN single point with band energies (14 atoms, 5×5×5 k-mesh, bands at 4 k-points): 9 s on 4 vCPUs (AMD EPYC).", "Our DFT code, r²SCAN DFPT Γ-point phonons, permittivity and Born charges with their ground state (14 atoms, 128 k-points, further k-points of its own for the field's response): 59 s on 16 vCPUs (AMD EPYC).", "pydefect, finite-size charge corrections, 16 runs: 2 to 5 s each on 4 vCPUs, summing to 46 s.", "Its runs, timed or not, include those on the perfect crystal, and the semilocal search for the defect's structures."]}}